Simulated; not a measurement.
{"material": "amorphous Sn₄₇Zr₂₄Al₁₇In₁₂ oxide", "family": "amorphous oxide semiconductors", "design": {"base": "Sn", "second": "In", "second_percent": 12, "third": "Al", "third_percent": 17, "fourth": "Zr", "fourth_percent": 24}, "nominal_atomic_percent": {"Al": 5.95, "In": 4.2, "O": 64.97, "Sn": 16.46, "Zr": 8.41}, "method": "One cell of this glass, which learned potentials quenched from the melt and DFT then relaxed. One cell's values scatter about the glass's. Springs kept the hot anions from pairing. So fast a quench leaves more disorder than a real glass has, and the composition may really crystallise or unmix. VASP then calculated the cells in r²SCAN+rVV10 at one k-point, without spin. A cell counts as relaxed if no force is over 0.15 eV/Å. A learned potential proposes how the ions follow a strain or a field, and directions in which it slides are pinned. That can leave one cell's modulus a fifth too high. The moduli are Voigt's averages, an upper bound. Neighbours are counted within 1.32 times the cation's usual distance to its three nearest anions, and their means are over the cations. The mean bond length averages each kind of bond's median. The formation energy is from the elements' crystals and molecules, whose runs had their own cutoff and k-meshes, with no correction. The electrons' responses are plain r²SCAN's. The spectrum is of independent electrons on a finer mesh, with the empty bands raised by HSE06's shift. Tauc's line is fitted where α is 30,000 to 200,000 per cm, and no gap is given where it ends well below the cells' lowest transitions. The index is at 633 nm, from ε∞ in a finite field, with that spectrum's dispersion.", "check_against_measurements": {"summary": "Against measurements on dense films and bulk glasses of oxides and oxynitrides, this method's mean error, and its root-mean-square error in a change, were: density 1% low and 5% (45 cases); Young's modulus 18% low and 21% (29 cases); index 1% high and 3% (34 cases); dielectric constant κ 3% low and 37% (76 cases); Tauc gap 13% low and 23% (31 cases, and 1 with no value). Over amorphous materials of all sorts, they were 1% high and 2% for 50 bond lengths, and 1% high and 13% for 53 coordination numbers. No formation energy or thermal conductivity was compared.", "properties": {"density": {"bar": "met", "least_change_taken_as_resolved": "12%"}, "Young's modulus": {"bar": "missed, with an error in a change of 21% (23% among films), against a bar of 11% and 64% for predicting no change", "least_change_taken_as_resolved": "26%"}, "refractive index": {"bar": "missed, with an error in a change of 4.1% among films, against a bar of 3.5% and 19% for predicting no change", "least_change_taken_as_resolved": "7%"}, "dielectric constant κ": {"bar": "missed, with an error in a change of 37% (45% among films), against a bar of 15% and 90% for predicting no change", "least_change_taken_as_resolved": "57%"}, "mean bond length": {"bar": "missed, with an error in a change of 2.7% among films, against a bar of 2% and 22% for predicting no change", "least_change_taken_as_resolved": "4%"}, "mean coordination number": {"bar": "missed, with an error in a change of 13% (15% among films), against a bar of 10% and 69% for predicting no change", "least_change_taken_as_resolved": "17%"}}}, "atoms_in_the_cell": {"Al": 6, "In": 4, "O": 63, "Sn": 16, "Zr": 8}, "density_g_per_cm3": 5.724, "youngs_modulus_gpa": 127.45, "mean_coordination": 5.735, "mean_bond_length_angstrom": 2.061, "formation_energy_ev_per_atom": -2.435, "static_dielectric_constant": 16.083, "refractive_index": 2.009, "bulk_modulus_gpa": 104.358, "shear_modulus_gpa": 49.153, "electronic_dielectric_constant": 3.894, "hse06_gap_between_levels_at_gamma_ev": 3.232, "failures": [], "structure_from_the_learned_potential": {"cubic_cell_side_angstrom": 10.738, "positions_angstrom": {"Al": [[5.381, 5.725, 10.208], [5.601, 7.139, 2.215], [6.7, 2.474, 4.903], [1.698, 3.693, 4.152], [4.315, 2.044, 3.001], [6.058, 6.128, 5.209]], "In": [[8.037, 8.305, 3.124], [10.589, 6.098, 2.36], [2.352, 10.651, 9.864], [10.536, 9.076, 1.245]], "O": [[6.387, 4.365, 5.559], [6.577, 9.769, 7.873], [6.172, 0.375, 0.366], [0.499, 2.371, 4.689], [9.679, 5.527, 6.293], [9.229, 4.778, 1.415], [1.529, 6.583, 5.205], [2.563, 2.456, 3.061], [6.619, 4.343, 10.328], [5.777, 8.93, 2.382], [6.561, 6.739, 3.631], [4.272, 2.466, 7.139], [2.384, 4.092, 5.764], [0.994, 9.167, 5.555], [1.563, 5.614, 0.739], [4.618, 2.075, 9.535], [1.32, 7.69, 2.358], [6.36, 6.44, 0.873], [6.219, 7.257, 6.501], [3.916, 4.545, 10.401], [3.718, 8.668, 4.506], [10.264, 3.177, 7.194], [1.947, 1.88, 8.914], [4.153, 7.022, 9.784], [9.654, 7.348, 3.984], [9.293, 8.616, 6.93], [7.027, 1.643, 9.033], [9.087, 7.379, 1.344], [10.089, 1.754, 9.771], [3.233, 0.973, 0.803], [3.283, 9.155, 0.418], [9.117, 9.475, 10.051], [10.243, 1.957, 2.201], [3.915, 6.84, 1.959], [9.423, 6.739, 9.162], [9.337, 4.326, 9.7], [0.703, 10.736, 0.425], [6.673, 1.137, 3.53], [2.671, 4.923, 3.182], [4.516, 10.617, 6.03], [0.868, 8.102, 10.346], [1.599, 4.797, 8.397], [0.703, 7.089, 7.576], [8.101, 1.967, 0.815], [1.622, 0.81, 6.426], [9.282, 0.439, 7.752], [4.14, 4.994, 7.649], [4.837, 3.05, 1.658], [3.858, 10.27, 8.418], [6.597, 6.643, 9.164], [1.027, 9.982, 8.307], [3.466, 7.857, 7.26], [1.312, 3.021, 0.738], [4.236, 0.285, 3.056], [0.174, 4.641, 3.829], [1.141, 10.504, 3.082], [7.131, 9.335, 4.8], [8.333, 2.904, 4.288], [8.868, 10.011, 2.219], [6.83, 1.296, 6.276], [4.932, 2.627, 4.493], [4.246, 5.959, 5.09], [9.278, 0.297, 4.819]], "Sn": [[9.93, 3.131, 0.519], [10.388, 8.507, 8.748], [10.499, 7.478, 5.743], [4.663, 10.272, 1.226], [9.831, 3.73, 5.264], [0.303, 1.408, 7.934], [2.577, 7.285, 0.329], [6.131, 2.467, 0.077], [8.466, 0.571, 9.801], [4.386, 3.988, 5.833], [2.898, 4.178, 1.345], [1.445, 1.234, 1.79], [0.527, 0.318, 4.832], [10.351, 5.123, 8.198], [5.305, 9.918, 4.323], [8.558, 1.131, 2.93]], "Zr": [[8.019, 10.283, 6.435], [2.517, 6.057, 6.956], [5.375, 0.909, 7.864], [3.28, 3.388, 8.753], [2.806, 7.06, 3.727], [5.502, 7.943, 8.123], [8.194, 5.946, 10.642], [2.788, 9.688, 6.653]]}}, "structure_relaxed_by_dft": {"cubic_cell_side_angstrom": 10.73, "positions_angstrom": {"Al": [[5.38, 5.719, 10.192], [5.592, 7.136, 2.208], [6.69, 2.464, 4.905], [1.687, 3.689, 4.16], [4.293, 2.048, 3.009], [6.057, 6.12, 5.196]], "In": [[8.036, 8.29, 3.109], [10.58, 6.082, 2.356], [2.346, 10.629, 9.852], [10.544, 9.064, 1.261]], "O": [[6.394, 4.36, 5.558], [6.577, 9.766, 7.881], [6.165, 0.372, 0.372], [0.488, 2.368, 4.703], [9.661, 5.527, 6.29], [9.211, 4.772, 1.414], [1.527, 6.566, 5.2], [2.546, 2.459, 3.064], [6.612, 4.342, 10.332], [5.763, 8.927, 2.376], [6.555, 6.731, 3.618], [4.251, 2.465, 7.141], [2.379, 4.094, 5.766], [1.002, 9.155, 5.532], [1.557, 5.609, 0.735], [4.619, 2.069, 9.535], [1.312, 7.685, 2.37], [6.352, 6.456, 0.859], [6.211, 7.262, 6.477], [3.915, 4.553, 10.402], [3.731, 8.666, 4.504], [10.254, 3.178, 7.192], [1.944, 1.877, 8.913], [4.152, 7.017, 9.76], [9.644, 7.335, 3.979], [9.298, 8.618, 6.918], [7.031, 1.656, 9.03], [9.081, 7.372, 1.338], [10.082, 1.75, 9.77], [3.223, 0.973, 0.8], [3.288, 9.14, 0.419], [9.112, 9.462, 10.041], [10.237, 1.957, 2.204], [3.906, 6.817, 1.955], [9.427, 6.734, 9.158], [9.329, 4.321, 9.692], [0.698, 10.722, 0.422], [6.658, 1.106, 3.545], [2.651, 4.922, 3.186], [4.525, 10.616, 6.02], [0.882, 8.1, 10.334], [1.596, 4.801, 8.398], [0.706, 7.081, 7.565], [8.087, 1.973, 0.84], [1.636, 0.807, 6.416], [9.273, 0.447, 7.741], [4.143, 4.994, 7.659], [4.822, 3.044, 1.663], [3.854, 10.264, 8.404], [6.603, 6.636, 9.144], [1.023, 9.975, 8.29], [3.464, 7.849, 7.247], [1.314, 3.027, 0.73], [4.222, 0.291, 3.059], [0.159, 4.631, 3.829], [1.155, 10.496, 3.077], [7.136, 9.313, 4.79], [8.315, 2.893, 4.276], [8.868, 10.0, 2.218], [6.827, 1.294, 6.277], [4.927, 2.628, 4.494], [4.245, 5.95, 5.079], [9.27, 0.285, 4.814]], "Sn": [[9.916, 3.127, 0.522], [10.389, 8.5, 8.74], [10.497, 7.476, 5.728], [4.651, 10.274, 1.231], [9.808, 3.728, 5.26], [0.305, 1.408, 7.922], [2.581, 7.271, 0.315], [6.132, 2.467, 0.085], [8.466, 0.566, 9.78], [4.385, 3.986, 5.837], [2.892, 4.181, 1.356], [1.435, 1.235, 1.781], [0.527, 0.316, 4.826], [10.341, 5.118, 8.19], [5.319, 9.926, 4.312], [8.546, 1.124, 2.922]], "Zr": [[8.016, 10.257, 6.423], [2.517, 6.056, 6.955], [5.377, 0.914, 7.859], [3.272, 3.386, 8.765], [2.798, 7.064, 3.726], [5.5, 7.936, 8.112], [8.186, 5.956, 10.631], [2.8, 9.681, 6.632]]}}, "run_times": ["melt and quench on the learned potential PET-MAD-S 1.6 (with VASP's single points, to correct its pressure), 6 runs (97 to 103 atoms): 3,442 to 7,509 s each on 16 vCPUs (AMD EPYC).", "r²SCAN+rVV10 relaxation in VASP, 6 runs (97 to 103 atoms): 413 to 1,153 s each on 16 vCPUs (AMD EPYC, Intel Xeon).", "r²SCAN response to a field in VASP, 4 runs (97 to 103 atoms): 1,999 to 2,816 s each on 16 vCPUs (AMD EPYC).", "r²SCAN+rVV10 force constants in VASP, 4 runs (97 to 103 atoms): 712 to 1,383 s each on 16 vCPUs (AMD EPYC).", "r²SCAN+rVV10 elastic constants in VASP, 6 runs (97 to 103 atoms): 1,151 to 2,461 s each on 16 vCPUs (AMD EPYC).", "HSE06 levels in VASP, 4 runs (97 to 103 atoms): 211 to 371 s each on 16 vCPUs (AMD EPYC).", "r²SCAN optical spectrum in VASP, 4 runs (97 to 103 atoms): 1,381 to 2,105 s each on 16 vCPUs (AMD EPYC, Intel Xeon)."]}